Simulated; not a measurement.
{"formula": "Na2GeOsO6", "space_group": "P1", "property": "magnetic ground state among collinear orders", "method": {"name": "r²SCAN", "program": "dft", "known_error": "On insulators without a U in our tests, it told rightly whether a magnet has a net moment or is an antiferromagnet in 124 of 135, missed measured ordered moments by 0.4 μB on average, and gave an order to 9 of 22 that really have none. Its competing phases and elements may have used any of our builds. Put on one zero, their energies agreed within 0.13 meV per atom in nine of ten, but about one magnetic run in fifty ended in another state."}, "notes": ["The moments are spins alone, and a site's is that within a sphere whose radius is about 0.4 of its atom's shortest bond. That holds only a third to three quarters of a 4d or 5d ion's spin.", "A label such as O6 counts that element's sites, in the structure's order.", "The values with spin–orbit coupling rest on a further run, with no atom moved and the spins started along c. All the others leave it out.", "With spin–orbit coupling a gap in r²SCAN is usually too narrow, so it needn't be nearer the real one than the gap without.", "The magnetic orders were compared without spin–orbit coupling, which is strong on Os, and can change which is lowest."], "caution": "Some of these results are doubtful; see the notes after them.", "structure": {"cell": {"a": 5.028, "b": 5.187, "c": 5.934, "alpha": 92.47, "beta": 113.29, "gamma": 118.81}, "sites": [["Na", "1a", 0, 0, 0], ["Na", "1a", 0.4233, 0.7039, 0.1548], ["Ge", "1a", 0.3887, 0.1872, 0.5981], ["Os", "1a", 0.0363, 0.5263, 0.5624], ["O", "1a", 0.1646, 0.3709, 0.365], ["O", "1a", 0.2329, 0.3147, 0.7832], ["O", "1a", 0.4577, 0.9167, 0.7786], ["O", "1a", 0.559, 0.1628, 0.3733], ["O", "1a", 0.8559, 0.5267, 0.7893], ["O", "1a", 0.9604, 0.7897, 0.3774]], "relaxed_in": "r²SCAN", "starting_structure": "a calculated one, made by putting other elements into a structure from the Materials Project or the Crystallography Open Database and relaxing it with the learned potential PET-OMat"}, "values": {"magnetic_order": "antiferromagnetic", "kind_of_order_is_decided_in_this_method": true, "net_moment_μB_per_formula_unit": 0.0, "site_moments_μB": {"Os": [0.79, -0.79], "O6": [0.07, -0.07], "O4": [0.13, -0.13], "O1": [0.07, -0.07], "O2": [0.08, -0.08], "O3": [0.08, -0.08]}, "with_spin_orbit": {"sizes_of_spin_moments_μB": {"Os": 0.75}}, "without_it_on_the_same_k_points": {"sizes_of_spin_moments_μB": {"Os": 0.79}}, "list_of_orders": [{"order": "spins opposed in 2/3 of the Os–Os pairs at 5.12 Å and 1/3 at 6.01 Å", "energy_meV_per_magnetic_atom": 0.0}, {"order": "parallel spins", "energy_meV_per_magnetic_atom": 0}, {"order": "the ground state's order (spins opposed in 2/3 of the Os–Os pairs at 5.12 Å and 2/3 at 6.01 Å)", "energy_meV_per_magnetic_atom": 0.1}, {"order": "spins opposed in none of the Os–Os pairs at 5.12 Å and all at 6.01 Å", "energy_meV_per_magnetic_atom": 1.6}]}, "ground_state": {"method": "r²SCAN", "program": "dft", "energy_above_hull_meV_per_atom": 32}, "notes_on_the_results": {"notes": ["By their coarse meshes of k-points, the list's energies can be several meV off.", "The crystal's relaxation began in space group R3 with 10 atoms in the primitive cell, and didn't keep that symmetry.", "Spins are opposed in all of the Os–Os pairs at 5.03 Å and in half at 5.19 Å. The spins form alternating (−1 1 1) layers, 3.8 Å apart.", "This is the lowest state found from nine collinear starts. The list's distances and energies, per Os, are from rougher runs with fewer k-points, on the structure to which parallel spins first relaxed. With the two compared states relaxed and with the full k-points, this state lies 19.2 meV per Os below parallel spins. The order that is lowest in the list has no final run to set against this one, so the pattern of the opposed spins is in doubt. The list leaves out further states, from +3.2 up. In the list, the states at 0 and +1.6 are metals.", "This order ends lower than in the list, after a relaxation that strains the crystal by up to 3.0% and shifts atoms by up to 0.09 Å.", "The starting structure's symmetry leaves electrons in a partly filled degenerate level, which this order's lower symmetry splits. Parallel spins weren't found with the same distortion, so the small difference between the two may hold more than a coupling of the spins.", "Without a U, the gap in r²SCAN of a compound with moments on an open d shell can be several times too narrow."]}}